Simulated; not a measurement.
{"formula": "Sr2CaWO6", "space_group": "P2_1/c", "property": "the gap in a hybrid made for molecules, with unscreened exchange at long range", "method": {"name": "a long-range corrected hybrid, starting from the crystal as relaxed in r²SCAN", "program": "dft", "settings": {"hybrid": "CAM-B3LYP"}, "run_in": "CAM-B3LYP", "as_run": ["The DFT code calculated the crystal as relaxed in r²SCAN, with no atom moved, in CAM-B3LYP, which has 19% exact exchange at short range and 65% at long range, with parameters fitted to molecules."], "in_general": "CAM-B3LYP (Yanai et al., 2004) and LC-ωPBE (Vydrov and Scuseria, 2006) lack a crystal's screening. Spin–orbit coupling and zero-point motion are left out. Allowing for those, in our tests CAM-B3LYP's gaps were 1 to 3 eV too wide in semiconductors and main-group oxides, and LC-ωPBE's 4 to 5, reaching 5 and 7 with partly filled d shells. CAM-B3LYP was within about 1 eV in alkali halides and alkaline-earth fluorides. The DFT code gives the levels and the moments. Our own scripts find the band edges, taking levels between the k-mesh's points from a like hybrid of shorter range."}, "notes": ["The DFT code calculated the crystal as relaxed in r²SCAN, with no atom moved, in CAM-B3LYP, which has 19% exact exchange at short range and 65% at long range, with parameters fitted to molecules."], "values": {"band_gap_by_CAM-B3LYP_in_eV": 7.79}, "structure": {"cell": {"a": 5.759, "b": 5.876, "c": 10.026, "beta": 125.22}, "sites": [["Sr", "4e", 0.2391, 0.0426, 0.7485], ["Ca", "2a", 0, 0, 0], ["W", "2d", 0.5, 0, 0.5], ["O", "4e", 0.1918, 0.1874, 0.4602], ["O", "4e", 0.2691, 0.7325, 0.4524], ["O", "4e", 0.3557, 0.0271, 0.2733]], "relaxed_in": "r²SCAN", "starting_structure": "a measured one from the Crystallography Open Database"}, "notes_on_the_results": {"notes": ["Band gap (CAM-B3LYP): 7.79 eV, indirect, from a point near k = (0.37, 0, −0.64) to Γ. The least direct gap is 7.85 eV, at Γ. r²SCAN's own gap is 3.59 eV, from a point near k = (0.02, 0.37, 0.22) to Γ, and its least direct gap is 3.63 eV. Here k is in the reciprocal axes of the conventional cell."]}, "run_times": {"this_calculation": ["CAM-B3LYP single point (20 atoms, 24 k-points): 33 s on 16 vCPUs (AMD EPYC).", "The DFT code, double-range-separated hybrid single point with band energies (20 atoms, 24 k-points, bands at 8 k-points): 95 s on 16 vCPUs (AMD EPYC).", "Together these used 34 vCPU-minutes."]}}